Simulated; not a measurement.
{"formula": "Ba3Sr3Ca", "space_group": "C2/m", "property": "electric field gradients and quadrupole couplings", "method": {"name": "r²SCAN", "program": "dft", "known_error": "In our tests on 74 crystals, none a known magnet or with a U, 83 quadrupole couplings lay typically 10% from the measured ones, but small ones can be far off, and in four salts with nearly degenerate d orbitals Fe's Mössbauer splittings were mostly 1.6 to 3 times too large."}, "notes": ["The gradients are those of the magnetic state, whose order, uneven filling of the orbitals or slight distortion can give a site a gradient or an asymmetry that the structure's symmetry forbids."], "caution": "Some of these results are doubtful; see the notes after them.", "structure": {"cell": {"a": 10.471, "b": 12.347, "c": 13.338, "beta": 91.55}, "sites": [["Ba", "4i", 0.1625, 0, 0.4188], ["Ba", "8j", 0.1928, 0.1827, 0.7542], ["Sr", "4g", 0, 0.3238, 0], ["Sr", "4h", 0, 0.3229, 0.5], ["Sr", "4i", 0.1643, 0, 0.0812], ["Ca", "4i", 0.4776, 0, 0.2527]], "relaxed_in": "r²SCAN", "starting_structure": "a calculated one from the Alexandria database"}, "values": {"sites": null}, "ground_state": {"method": "r²SCAN", "program": "dft", "energy_above_hull_meV_per_atom": 77, "magnetic_order": "antiferromagnetic"}, "notes_on_the_results": {"notes": ["The gradients are for atoms at rest. Vzz is the tensor's principal value of largest size, in 10²¹ V/m², and η its asymmetry. C_Q is the size of eQVzz/h, for ¹³⁷Ba, which has spin 3/2 and Q = +236 mb (Stone, IAEA, INDC(NDS)-0833, 2021). A site's number counts its element's sites in the structure's order. None is given as a value, since a gradient at Ba didn't settle.", "The gradient at Ba1 didn't settle, since its Vzz of about +3.21 changes by 2.39 on a coarser mesh of k-points.", "The gradient at Ba2 didn't settle, since its Vzz of about −1.76 changes by 1.40 on a coarser mesh of k-points.", "Vzz at other sites: Sr1 −1.19 (with η = 0.86, so of unsure sign), Sr2 −1.92 (with η = 0.91, so of unsure sign), Sr3 +1.81, Ca +1.13. Vzz at Sr is unsure, since it changes much with the k-points.", "At another element's site that isn't called unsure, a coarser mesh of k-points may change the gradient by up to a quarter, or by 0.04 × 10²¹ V/m² where it is small.", "The remaining notes are on the crystal's structure and ground state.", "The crystal lies 77 meV per atom above another structure of this formula, one from Alexandria in space group P6_3/m.", "DFT often gives a metal weak moments that the real one lacks, so this one's may not be real.", "Against the structure on which the magnetic orders were first compared, the lowest one's relaxation strains the crystal by up to 2.2% and shifts atoms by up to 0.07 Å."]}, "run_times": {"this_property": ["r²SCAN single point with electric field gradients, with its SCF unconverged, 2 runs (28 atoms, 72 k-points, spin-polarised): 15 to 37 min each on 16 vCPUs (Intel Xeon).", "r²SCAN single point with electric field gradients (28 atoms, 72 k-points, spin-polarised): 27 min on 32 vCPUs (Intel Xeon).", "r²SCAN single point with electric field gradients (28 atoms, 32 k-points, spin-polarised): 53 min on 16 vCPUs (Intel Xeon).", "Together these used 42 vCPU-hours."]}}